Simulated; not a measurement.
{"formula": "Ti3Ni4Al", "space_group": "P4/mmm", "property": "orbital make-up of the electronic states", "method": {"name": "r²SCAN, with Löwdin's projections of the states", "program": "our DFT code", "known_error": "In our tests on 61 crystals, our DFT code and VASP agreed within 0.05 eV on a centre and 1 point on a share nine times in ten, but another choice of orbitals often changes a share by 10 to 60% of itself, and typically moves a centre by 0.1 eV, or by 0.3 for an early metal's d and 0.7 for a metal's p."}, "notes": ["Our DFT code projects the states on free atoms' orbitals, made orthogonal by Löwdin's method, and our own script averages over energy, so counts and shares are approximate.", "A shell's centre is the mean energy of the middle 80% of its filled states, over all its element's atoms, and its marks are the means around their 10% and 90% points. Its count includes its share of the bonds, so a formally empty shell has one too.", "Energies are from the Fermi level, and states are counted down to −12 eV, or −17 for Ti 3d and Al 3p. A shell may have gaps between its marks, so its centre is a mean and needn't be a level. Weight in a distant band can pull a mark far out, and the centre too.", "Densities of states are of both spins, and are converged to about 5%, except beside narrow peaks and in dips. Those at the Fermi level are averaged over about 0.1 eV, so beside a steep edge they take in its tail.", "The rest of the states lies in shells that aren't named, such as most elements' outer s, or in no orbital, as between the atoms. Most metals' empty p shells aren't projected on, so their neighbours' counts and shares take in part of that weight."], "caution": "The crystal's structure or ground state is in some doubt; see the notes after the results.", "values": {"filled_shells": {"Ti 3d": {"electrons_per_atom": 2.9, "centre_eV": -2.49, "lower_mark_eV": -4.4, "upper_mark_eV": -0.3}, "Ni 3d": {"electrons_per_atom": 8.8, "centre_eV": -2.52, "lower_mark_eV": -3.7, "upper_mark_eV": -1.1}, "Al 3p": {"electrons_per_atom": 2.7, "centre_eV": -3.66, "lower_mark_eV": -6.0, "upper_mark_eV": -0.8}}, "states_at_the_fermi_level_per_eV_per_atom": 1.01, "mean_states_per_eV_per_atom_in_ranges_from_the_fermi_level": {"−1.5 to 0 eV": 0.66, "−0.3 to 0 eV": 0.93, "0 to 0.3 eV": 1.2, "0 to 1.5 eV": 1.05}, "shares_at_the_fermi_level_percent": {"Ti 3d": 52, "Ni 3d": 34, "Al 3p": 4, "the rest": 10}, "states_at_the_fermi_level_per_eV_per_atom_of_its_element": {"Ti 3d": 1.39, "Ni 3d": 0.68, "Al 3p": 0.33}}, "structure": {"cell": {"a": 4.203, "c": 5.885}, "sites": [["Ti", "1a", 0, 0, 0], ["Ti", "1b", 0, 0, 0.5], ["Ti", "1c", 0.5, 0.5, 0], ["Ni", "4i", 0, 0.5, 0.2473], ["Al", "1d", 0.5, 0.5, 0.5]], "relaxed_in": "r²SCAN", "starting_structure": "a calculated one from the Alexandria database"}, "ground_state": {"method": "r²SCAN", "program": "our DFT code", "energy_above_hull_meV_per_atom": 70, "magnetic_order": "none"}, "notes_on_the_results": {"notes": ["Within 1.5 eV of the Fermi level the density of states, per eV and atom and averaged over about 0.1 eV, is highest (1.43) at +0.30 eV. It stays above half of that from −0.83 to +0.97 eV. Within 1.5 eV of the Fermi level it is lowest (0.26) at −1.25 eV.", "The remaining notes are on the crystal's structure and ground state.", "Started from a learned potential's guess instead, DFT relaxes the crystal into another form, with space group P4/mmm and 12.94 Å³ per atom, which is 15 meV per atom lower, and which the energy above the hull doesn't count."]}, "run_times": {"this_property": ["Our DFT code, r²SCAN single point with density of states (8 atoms, 486 k-points, 2,816-point k-mesh for the density of states): 23 s on 16 vCPUs (Intel Xeon)."]}}